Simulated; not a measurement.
{"material": "amorphous SiO₂/largely crystalline HfO₂ with an oxide layer of 75% Ti and 25% Sr", "family": "dipole layers between amorphous silica and largely crystalline hafnia", "design": {"dopant": "Ti", "codopant": "Sr", "share": 25}, "added_cations_1e14_per_cm2": {"Sr": 1.81, "Ti": 5.44}, "method": "Learned potentials made this structure. NEP89 quenched the two films, and PET-MAD relaxed them, and then, with every mass set to 25 u, melted the middle of the stack at 5000 K, held it at 3200 K for 4.5 ps, cooled it to 1400 K in 9 ps and then to 100 K, and relaxed it. r²SCAN at 500 eV (PAW, Γ point, dipole correction) then relaxed it for up to 12 steps, towards 0.12 eV/Å. Atoms tagged 0 stayed where the potentials put them, and those tagged 2 moved as one body. The undoped stacks' and crystalline oxides' values were calculated beforehand in the DFT code, with the same PAW files. A threshold shift is the vacuum step of a blank, which is the same stack with a layer of HfO₂, less this stack's.", "check_against_measurements": "This method missed its check: for six elements, differences between mean shifts were 0.32 V off, where 0.25 was allowed and predicting no change gives 0.44. That supports a large change's direction, and not its size. The other quantities are unchecked. Measured with Sr alone, in other stacks: the most negative of five caps of unknown dose (Kirsch et al., Applied Physics Letters, 2008), whose shifts were 0.25 to 0.6 V in size (Sivasubramani et al., VLSI Symposium 2007). Measured with Ti alone, in other stacks: about +0.25 V for 1 nm of its oxide (Maeng et al., Applied Physics Letters 96, 082905, 2010).", "limits": "There is no silicon channel, gate metal or fixed charge, and the layer was put at the interface by hand. The potentials have no explicit long-range electrostatics. PET-MAD's energies favour large dipoles more than r²SCAN's do, so it probably exaggerates differences between layers. The slab's free faces can set its gap. The melt's height is fixed by an assumed volume for each oxide, which the added thickness mostly repeats.", "note": "This is one small glass. Its step scatters from glass to glass by 0.6 to 1.2 V, depending on the layer, so only the mean of many is a prediction. A state's shares are as the DFT code divides it among the atoms, and another division would give other shares.", "zero_of_the_shifts": "The blank only adds HfO₂ to HfO₂, which should shift nothing, yet its vacuum step lies 0.26 ± 0.05 V from that of the stack with no layer, for an unknown cause. So the zero of these shifts is unsure by about that much, and those from the blank were mostly more negative than the measured ones.", "threshold_shift_of_all_cells_V": {"mean": -0.443, "standard_error": 0.079, "cells": 128, "mean_from_the_stack_with_no_layer": -0.178}, "r2SCAN": {"vacuum_step_hafnia_less_silica_eV": 0.199, "slab_gap_eV": 2.78, "highest_filled_state_shares": {"Si": 0.0, "O": 0.95, "Hf": 0.04, "Ti": 0.0, "Sr": 0.0}, "lowest_empty_state_shares": {"Si": 0.01, "O": 0.23, "Hf": 0.0, "Ti": 0.75, "Sr": 0.0}, "threshold_shift_V": -2.116, "largest_force_left_eV_per_angstrom": 0.459, "dopants": {"Sr": {"effective_coordination_number": 4.59, "oxygen_bond_angstrom": 2.48, "share_of_its_oxygens_on_Si": 0.27, "share_of_its_oxygens_on_Hf": 0.45}, "Ti": {"effective_coordination_number": 4.17, "oxygen_bond_angstrom": 1.853, "share_of_its_oxygens_on_Si": 0.27, "share_of_its_oxygens_on_Hf": 0.5}}, "Si_O_Si_bridges": 45, "oxygens_on_one_Si": 6, "O_O_bonds": 0}, "structure_from_the_learned_potentials": {"cell_angstrom": [10.5, 10.5, 29.0], "elements": "Si Si O O Si O Si O O O O O Si O O O Si O O O O Si O O Si O O O O O Si O O O O O O Si O O Si O O O Si O O O O O O Si O Si O O O Si O Si Si O Si Si Si Si Si O Si O Si O O O O Hf O Hf O O Hf O O Hf Hf Hf O Hf Hf O Hf O O O O O O O O Hf Hf O O O Hf Hf O Hf O O O O O Hf O O Hf Hf O O O Hf O O O O O Hf O O O Hf Hf O O O O Hf Hf Hf O O O O O Ti O O O Ti O O O O O O O O Sr O O Ti Ti Sr Ti Ti", "tags": "1110110010101001010011110011100110001110111001110010000001111010000001102221222211111211211112222121222122122211211222111121112111222122112121211111111111111111111111", "positions_angstrom": [[9.818, 7.384, 11.709], [9.747, 4.512, 11.298], [9.575, 7.61, 10.094], [8.092, 8.083, 7.805], [0.208, 2.823, 9.094], [8.389, 7.721, 12.409], [3.524, 4.917, 7.83], [3.116, 3.634, 6.886], [3.57, 8.523, 12.781], [4.098, 6.416, 5.339], [4.516, 5.686, 14.091], [0.769, 2.7, 5.909], [0.588, 7.48, 14.206], [2.774, 8.664, 6.308], [2.64, 6.227, 7.471], [7.55, 1.622, 9.917], [5.498, 5.743, 5.971], [0.087, 4.216, 9.931], [1.29, 6.825, 5.383], [4.812, 10.078, 5.903], [4.757, 9.841, 10.597], [4.12, 4.466, 10.767], [9.959, 3.26, 12.284], [3.797, 3.128, 11.731], [6.309, 0.128, 6.097], [5.06, 5.32, 7.477], [9.485, 5.87, 17.9], [6.0, 8.94, 12.656], [3.36, 4.426, 9.352], [6.863, 2.955, 7.54], [2.055, 2.389, 6.866], [5.071, 1.722, 9.213], [0.407, 8.722, 15.253], [10.346, 6.828, 7.724], [1.585, 2.335, 8.424], [8.13, 5.674, 8.818], [7.684, 2.027, 14.956], [7.738, 0.724, 11.324], [9.22, 0.782, 12.081], [6.619, 6.899, 5.915], [10.45, 1.788, 11.797], [10.476, 1.669, 10.181], [10.357, 5.868, 11.856], [3.594, 10.123, 8.338], [2.75, 7.057, 6.078], [5.732, 4.672, 10.408], [6.677, 7.086, 10.645], [2.876, 1.064, 10.398], [6.418, 1.572, 5.338], [9.166, 7.465, 5.483], [7.592, 9.679, 10.798], [3.431, 10.082, 6.731], [10.021, 4.987, 5.972], [7.791, 7.989, 6.197], [2.642, 0.963, 6.368], [6.151, 4.342, 5.363], [6.517, 0.387, 7.682], [4.563, 9.641, 12.195], [0.401, 8.115, 12.674], [4.121, 0.451, 9.583], [3.012, 1.663, 11.88], [9.66, 3.036, 7.893], [7.116, 5.558, 10.194], [9.029, 7.041, 8.644], [10.364, 6.546, 6.113], [6.956, 3.012, 5.907], [6.589, 1.735, 8.567], [8.534, 3.008, 5.51], [9.867, 3.431, 6.318], [1.468, 1.653, 12.433], [7.137, 8.353, 11.608], [7.341, 9.453, 5.644], [6.031, 7.432, 23.656], [8.424, 9.181, 21.649], [3.224, 0.432, 23.604], [5.626, 3.92, 18.224], [5.702, 2.182, 21.845], [9.84, 0.428, 22.134], [6.031, 0.432, 23.657], [3.174, 9.183, 21.647], [0.363, 7.458, 18.462], [1.796, 1.941, 17.711], [1.856, 3.862, 19.407], [3.054, 2.138, 19.464], [1.002, 3.88, 17.473], [7.175, 9.181, 23.234], [8.552, 7.59, 16.128], [8.343, 2.322, 19.574], [4.589, 7.432, 22.13], [9.728, 0.652, 16.402], [2.967, 9.23, 19.536], [3.94, 0.596, 12.756], [7.094, 0.514, 19.509], [5.702, 5.681, 21.844], [3.173, 2.183, 21.647], [0.782, 0.429, 23.66], [3.173, 5.685, 21.647], [4.573, 2.129, 18.074], [8.472, 3.933, 23.608], [8.194, 5.664, 19.504], [1.927, 5.679, 23.235], [6.031, 3.933, 23.658], [0.452, 9.18, 21.846], [6.774, 9.093, 17.871], [7.176, 5.681, 23.235], [1.926, 2.18, 23.234], [2.411, 4.338, 16.125], [7.176, 2.181, 23.235], [0.781, 3.93, 23.662], [3.222, 3.932, 23.603], [7.077, 7.44, 19.751], [4.338, 7.428, 19.825], [8.423, 2.183, 21.65], [5.573, 7.41, 18.138], [1.835, 0.45, 19.775], [3.223, 7.432, 23.606], [9.839, 7.43, 22.135], [4.59, 3.933, 22.13], [4.384, 0.388, 19.959], [7.026, 3.89, 19.702], [5.21, 4.081, 16.143], [2.873, 5.655, 19.555], [0.451, 5.68, 21.848], [6.689, 1.108, 12.514], [1.806, 7.478, 19.879], [9.482, 4.021, 20.087], [0.451, 2.18, 21.85], [5.646, 0.368, 18.057], [4.337, 3.903, 19.995], [1.556, 9.171, 17.909], [0.783, 7.43, 23.659], [1.928, 9.178, 23.234], [9.839, 3.929, 22.135], [9.542, 9.157, 17.992], [8.472, 7.432, 23.609], [8.472, 0.43, 23.607], [7.305, 2.349, 17.626], [8.1, 9.178, 19.508], [4.591, 0.433, 22.132], [0.373, 0.491, 18.313], [5.701, 9.183, 21.844], [9.609, 0.421, 19.953], [8.423, 5.684, 21.65], [4.247, 9.368, 17.95], [6.743, 5.708, 17.953], [9.221, 9.197, 15.989], [9.832, 3.814, 16.162], [8.125, 4.757, 11.2], [8.069, 9.8, 14.687], [3.948, 5.34, 16.052], [4.482, 7.194, 16.357], [9.849, 2.352, 18.204], [10.195, 6.224, 14.601], [5.591, 0.307, 15.774], [2.136, 6.966, 14.346], [4.19, 5.433, 18.037], [7.632, 5.126, 15.085], [9.587, 7.446, 20.012], [6.222, 3.81, 13.923], [1.533, 5.895, 17.946], [3.508, 5.728, 11.561], [8.961, 5.74, 15.906], [3.463, 6.68, 13.119], [3.142, 9.134, 15.835], [6.82, 0.507, 14.454], [8.812, 2.282, 16.455]]}, "structure_after_r2SCAN": {"cell_angstrom": [10.5, 10.5, 29.0], "elements": "Si Si O O Si O Si O O O O O Si O O O Si O O O O Si O O Si O O O O O Si O O O O O O Si O O Si O O O Si O O O O O O Si O Si O O O Si O Si Si O Si Si Si Si Si O Si O Si O O O O Hf O Hf O O Hf O O Hf Hf Hf O Hf Hf O Hf O O O O O O O O Hf Hf O O O Hf Hf O Hf O O O O O Hf O O Hf Hf O O O Hf O O O O O Hf O O O Hf Hf O O O O Hf Hf Hf O O O O O Ti O O O Ti O O O O O O O O Sr O O Ti Ti Sr Ti Ti", "tags": "1110110010101001010011110011100110001110111001110010000001111010000001102221222211111211211112222121222122122211211222111121112111222122112121211111111111111111111111", "positions_angstrom": [[9.93, 7.475, 11.684], [9.861, 4.602, 11.317], [9.593, 7.603, 10.072], [8.092, 8.083, 7.805], [0.221, 2.871, 9.097], [8.523, 7.795, 12.439], [3.524, 4.917, 7.83], [3.116, 3.634, 6.886], [3.748, 8.337, 11.686], [4.098, 6.416, 5.339], [4.892, 6.324, 13.729], [0.769, 2.7, 5.909], [0.962, 8.144, 14.005], [2.774, 8.664, 6.308], [2.64, 6.227, 7.471], [7.58, 1.629, 9.859], [5.498, 5.743, 5.971], [0.12, 4.287, 9.904], [1.29, 6.825, 5.383], [4.812, 10.078, 5.903], [5.112, 10.16, 10.433], [4.139, 4.36, 10.788], [10.123, 3.351, 12.29], [3.894, 2.958, 11.664], [6.309, 0.128, 6.097], [5.06, 5.32, 7.477], [10.42, 6.397, 17.567], [6.044, 8.972, 12.57], [3.426, 4.4, 9.344], [6.863, 2.955, 7.54], [2.055, 2.389, 6.866], [5.029, 1.856, 9.068], [0.623, 9.468, 14.862], [10.346, 6.828, 7.724], [1.585, 2.335, 8.424], [8.13, 5.674, 8.818], [8.096, 2.659, 14.591], [7.8, 0.768, 11.27], [9.24, 0.897, 12.084], [6.619, 6.899, 5.915], [10.516, 1.844, 11.823], [10.516, 1.742, 10.207], [10.456, 5.959, 11.894], [3.594, 10.123, 8.338], [2.75, 7.057, 6.078], [5.77, 4.699, 10.51], [6.785, 7.102, 10.687], [2.886, 0.973, 10.369], [6.418, 1.572, 5.338], [9.166, 7.465, 5.483], [7.738, 9.702, 10.816], [3.431, 10.082, 6.731], [10.021, 4.987, 5.972], [7.791, 7.989, 6.197], [2.642, 0.963, 6.368], [6.151, 4.342, 5.363], [6.517, 0.387, 7.682], [4.702, 9.614, 11.886], [0.572, 8.375, 12.392], [4.16, 0.554, 9.492], [3.049, 1.544, 11.861], [9.66, 3.036, 7.893], [7.164, 5.57, 10.22], [9.029, 7.041, 8.644], [10.364, 6.546, 6.113], [6.956, 3.012, 5.907], [6.589, 1.735, 8.567], [8.534, 3.008, 5.51], [9.867, 3.431, 6.318], [1.523, 1.605, 12.439], [7.26, 8.384, 11.633], [7.341, 9.453, 5.644], [6.68, 8.159, 23.245], [9.072, 9.908, 21.238], [3.872, 1.158, 23.193], [6.309, 4.615, 17.839], [6.351, 2.909, 21.434], [10.489, 1.155, 21.723], [6.68, 1.159, 23.246], [3.823, 9.91, 21.236], [1.092, 8.189, 18.053], [2.339, 2.75, 17.314], [2.495, 4.691, 18.933], [3.629, 2.924, 19.034], [1.55, 4.781, 17.069], [7.824, 9.908, 22.823], [9.028, 8.153, 15.941], [8.954, 3.006, 19.189], [5.238, 8.159, 21.719], [10.198, 1.308, 16.006], [3.625, 9.959, 19.14], [3.92, 0.367, 12.687], [7.726, 1.207, 19.198], [6.351, 6.408, 21.433], [3.822, 2.91, 21.236], [1.43, 1.155, 23.249], [3.822, 6.412, 21.236], [5.18, 2.872, 17.704], [9.12, 4.66, 23.197], [8.954, 6.333, 19.085], [2.576, 6.406, 22.824], [6.68, 4.66, 23.247], [1.101, 9.907, 21.436], [7.543, 9.91, 17.385], [7.825, 6.408, 22.824], [2.575, 2.906, 22.823], [2.988, 5.109, 15.704], [7.825, 2.908, 22.824], [1.43, 4.657, 23.251], [3.871, 4.658, 23.192], [7.747, 8.129, 19.225], [5.019, 8.146, 19.44], [9.072, 2.91, 21.239], [6.288, 8.136, 17.708], [2.472, 1.189, 19.329], [3.872, 8.159, 23.195], [10.488, 8.156, 21.724], [5.239, 4.66, 21.719], [5.008, 1.115, 19.537], [7.683, 4.622, 19.321], [5.799, 4.816, 15.78], [3.607, 6.43, 19.149], [1.1, 6.406, 21.437], [6.724, 1.264, 12.38], [2.455, 8.227, 19.506], [10.149, 4.702, 19.676], [1.1, 2.907, 21.438], [6.263, 1.109, 17.767], [4.963, 4.643, 19.576], [2.258, 9.907, 17.474], [1.432, 8.156, 23.248], [2.577, 9.905, 22.822], [10.488, 4.656, 21.724], [10.238, 9.853, 17.646], [9.121, 8.159, 23.198], [9.121, 1.157, 23.196], [7.835, 2.985, 17.271], [8.782, 9.899, 19.119], [5.24, 1.16, 21.72], [1.005, 1.243, 17.884], [6.35, 9.909, 21.433], [10.257, 1.137, 19.542], [9.072, 6.41, 21.238], [5.004, 9.961, 17.624], [7.643, 6.315, 17.397], [9.503, 9.828, 15.786], [10.304, 4.459, 15.777], [8.215, 4.8, 11.225], [8.285, 10.319, 14.507], [4.561, 6.1, 15.739], [5.226, 7.904, 15.908], [10.392, 3.031, 17.784], [10.808, 6.813, 14.596], [5.916, 1.029, 15.551], [2.583, 7.89, 14.068], [5.034, 6.249, 17.694], [8.214, 5.782, 14.512], [10.245, 8.131, 19.58], [6.667, 4.462, 13.572], [2.413, 6.772, 17.457], [3.377, 5.479, 11.641], [9.335, 6.312, 15.666], [3.539, 6.887, 12.797], [3.866, 9.847, 15.479], [7.156, 1.135, 14.264], [9.335, 2.92, 16.053]]}, "run_times": ["melt and quench of 2 cells with the learned potential PET-MAD, 64 runs (166 atoms): 2,059 to 6,243 s each on 4 vCPUs (AMD EPYC, Intel Xeon).", "r²SCAN relaxation, 128 runs (166 atoms): 95 to 902 s each on 16 vCPUs (AMD EPYC, Intel Xeon).", "HSE06 single point, 4 runs (166 atoms): 474 to 616 s each on 16 vCPUs (AMD EPYC)."]}